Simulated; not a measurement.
{"formula": "SrAg2MgF6", "space_group": "P2_1/c", "property": "orbital make-up of the electronic states", "method": {"name": "r²SCAN, with Löwdin's projections of the states", "program": "our DFT code", "known_error": "In our tests on 61 crystals, our DFT code and VASP agreed within 0.05 eV on a centre and 1 point on a share nine times in ten, but another choice of orbitals often changes a share by 10 to 60% of itself, and typically moves a centre by 0.1 eV, or by 0.3 for an early metal's d and 0.7 for a metal's p."}, "notes": ["Our DFT code projects the states on free atoms' orbitals, made orthogonal by Löwdin's method, and our own script averages over energy, so counts and shares are approximate.", "A shell's centre is the mean energy of the middle 80% of its filled states, over all its element's atoms, and its marks are the means around their 10% and 90% points. Its count includes its share of the bonds, so a formally empty shell has one too.", "What a shell has below the lowest energy that is counted, as in the 2s bands of N, O and F, is left out, so its count can be short.", "Energies are from the valence-band top, and states are counted down to −12 eV. A shell may have gaps between its marks, so its centre is a mean and needn't be a level. Weight in a distant band can pull a mark far out, and the centre too.", "The shares of the highest filled and the lowest empty state are means over any states that are degenerate with them. Those within 0.3 eV can differ, since a flatter band nearby can outweigh that state.", "The empty d shell of Sr is projected on for the shares, and not for the counts.", "The d shell of Sr is wide enough to take in part of the neighbours' states, so its weight in the filled states can be too high.", "The remaining notes are on the crystal's structure and ground state.", "r²SCAN puts Cu's and Ag's filled d levels too high, so such a compound's gap is typically 1 to 2 eV too narrow, and can close."], "caution": "Some of these results are doubtful; see the notes after them.", "values": {"filled_shells": {"Ag 4d": {"electrons_per_atom": 10.0, "centre_eV": -0.74, "lower_mark_eV": -2.6, "upper_mark_eV": -0.2}, "F 2p": {"electrons_per_atom": 5.8, "centre_eV": -3.38, "lower_mark_eV": -4.4, "upper_mark_eV": -2.0}}, "shares_within_0.3_eV_of_the_valence_band_top_percent": {"Ag 4d": 78, "F 2p": 21, "the rest": 1}, "shares_within_0.3_eV_of_the_conduction_band_bottom_percent": {"F 2p": 4, "Ag 4d": 1, "the rest": 95}, "shares_of_the_highest_filled_state_percent": {"Ag 4d": 74, "F 2p": 25, "the rest": 1}, "shares_of_the_lowest_empty_state_percent": {"F 2p": 2, "Ag 4d": 1, "the rest": 97}}, "structure": {"cell": {"a": 5.778, "b": 5.971, "c": 10.028, "beta": 124.09}, "sites": [["Ag", "4e", 0.2703, 0.0556, 0.7509], ["Sr", "2a", 0, 0, 0], ["Mg", "2d", 0.5, 0, 0.5], ["F", "4e", 0.1578, 0.0559, 0.2779], ["F", "4e", 0.2839, 0.6774, 0.0599], ["F", "4e", 0.4027, 0.2238, 0.0712]], "relaxed_in": "r²SCAN", "starting_structure": "a calculated one from the Alexandria database"}, "ground_state": {"method": "r²SCAN", "program": "our DFT code", "energy_above_hull_meV_per_atom": 65, "magnetic_order": "none"}, "notes_on_the_results": {"notes": ["The rest of the states lies in shells that aren't named, such as most elements' outer s, or in no orbital, as between the atoms. At the conduction-band bottom it is so large that the named shells are a poor description. Most metals' empty p shells aren't projected on, so their neighbours' counts and shares take in part of that weight."]}, "run_times": {"this_property": ["Our DFT code, r²SCAN single point with density of states, 2 runs (20 atoms, 75 k-points, 700-point k-mesh for the density of states): 44 to 48 s each on 16 vCPUs (AMD EPYC).", "Of these, the runs added for the analysis of the shells (methods run: r²SCAN) used 12 vCPU-minutes.", "Of these, the runs added for the analysis of the band edges (methods run: r²SCAN) used 13 vCPU-minutes.", "A calculation may also rest on runs that weren't added for it."]}}